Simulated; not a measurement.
{"formula": "SrCa3Ga4", "space_group": "P4/mmm", "property": "relaxed structure and formation energy", "method": {"name": "r²SCAN", "program": "dft", "known_error": "On alloys and other crystals with few anions or none in our tests, it missed measured formation enthalpies by 0.05 eV per atom and volumes by 1.5% on average. Its competing phases and elements may have used any of our builds. Put on one zero, their energies agreed within 0.13 meV per atom in nine of ten, but about one magnetic run in fifty ended in another state."}, "notes": ["A learned potential took the relaxation's first steps, and DFT finished it. No distortion of lower symmetry was looked for, except any that an order of spins or orbitals brings, so the crystal may be unstable against one.", "The hull is built from a list of measured and predicted phases of these elements, in the same method. Most of those were relaxed by a learned potential and then loosely by DFT, which in a few left the potential's cell as it was.", "The states at the Fermi level are averaged over about 0.1 eV.", "A label such as Ca1 counts that element's sites, in the structure's order.", "The formation energy is relative to fcc Sr (ferromagnetic in r²SCAN, unlike the real metal; the moments lower that metal by about 8 meV per Sr atom), fcc Ca and α-Ga.", "Our list of phases has no other structure of this formula, so none was compared."], "structure": {"cell": {"a": 5.287, "c": 7.299}, "sites": [["Sr", "1a", 0, 0, 0], ["Ca", "1b", 0, 0, 0.5], ["Ca", "1c", 0.5, 0.5, 0], ["Ca", "1d", 0.5, 0.5, 0.5], ["Ga", "4i", 0, 0.5, 0.2733]], "relaxed_in": "r²SCAN", "before_relaxation": {"source": "a calculated one from the Alexandria database", "space_group": "P4/mmm", "cell": {"a": 5.24, "c": 7.546}, "sites": [["Sr", "1a", 0, 0, 0], ["Ca", "1b", 0, 0, 0.5], ["Ca", "1c", 0.5, 0.5, 0], ["Ca", "1d", 0.5, 0.5, 0.5], ["Ga", "4i", 0, 0.5, 0.2672]]}}, "values": {"formation_energy_eV_per_atom": -0.454, "energy_above_hull_meV_per_atom": 73, "cohesive_energy_eV_per_atom": 2.88, "band_gap_eV": 0.0, "states_at_fermi_level_per_eV_per_atom": 0.35, "unenhanced_sommerfeld_coefficient_mJ_per_K2_per_mol_of_atoms": 0.83, "density_g_per_cm3": 3.96, "volume_Å3_per_atom": 25.5, "magnetic_order": "none", "dimensions_of_bonding": 3, "is_polar": false, "nearest_neighbours_Å": {"Ca–Ga": 3.12, "Sr–Ga": 3.31}, "neighbours": {"Sr": "8 Ga at 3.31 Å and 6 Ca (2 at 3.65 and 4 at 3.74 Å)", "Ca1": "8 Ga at 3.12 Å and 2 Sr at 3.65 Å", "Ca2": "8 Ga at 3.31 Å, 2 Ca at 3.65 Å and 4 Sr at 3.74 Å", "Ca3": "8 Ga at 3.12 Å and 6 Ca (2 at 3.65 and 4 at 3.74 Å)", "Ga": "6 Ca (4 at 3.12 and 2 at 3.31 Å), 1 Ga at 3.31 Å and 2 Sr at 3.31 Å"}, "lowest_mixture_of_other_formulas": [{"formula": "Ca8Ga7", "space_group": "P2_13", "share_of_atoms": 0.703, "formation_energy_eV_per_atom": -0.519, "structure_is_by_analogy": true}, {"formula": "SrGa2", "space_group": "P6/mmm", "share_of_atoms": 0.167, "formation_energy_eV_per_atom": -0.602, "structure_is_from": "the Materials Project"}, {"formula": "Sr8Ga7", "space_group": "P2_13", "share_of_atoms": 0.13, "formation_energy_eV_per_atom": -0.481, "structure_is_from": "the Materials Project"}], "energy_above_that_mixture_meV_per_atom": 73}, "notes_on_the_results": {"notes": ["No moments survive from a start with parallel spins."]}, "run_times": {"relaxation_and_ground_state": ["The learned potential PET-MAD, first guess at the structure, which DFT may not use (8 atoms): 16 s on 4 vCPUs (AMD EPYC).", "r²SCAN single point, 4 runs (8 atoms): from 5 s (150 k-points, light settings) to 13 s (54 k-points, spin-polarised) on 4 vCPUs (Intel Xeon), summing to 40 s.", "r²SCAN relaxation (8 atoms, 245 k-points, 6 steps): 25 s on 4 vCPUs (Intel Xeon).", "r²SCAN single point with band energies (8 atoms, 216 k-points, bands at 123 k-points): 12 s on 16 vCPUs (Intel Xeon).", "Together these used 8.6 vCPU-minutes."]}}